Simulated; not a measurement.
{"formula": "Cs2KTiF6", "space_group": "Immm", "property": "refractive index and optical absorption", "method": {"name": "r²SCAN+U by independent particles, moved to HSE06's gap, without excitons, local fields, phonons or spin–orbit coupling", "program": "dft", "known_error": "We have no test on magnets, and in our tests on 54 other crystals with direct gaps over 1.2 eV, it missed the refractive index measured below the gap by 3% on average."}, "notes": ["In a magnet one shift for all transitions is crude, and those within an ion's own shell, which colour many such crystals, are missing.", "The onsets share the error of HSE06's gap. In our tests on 44 magnetic insulators of 3d metals, HSE06 missed the measured gap, mostly an edge of absorption, by 0.7 eV on average, and was usually too wide.", "Coordinates of k are in the reciprocal axes of the conventional cell.", "The remaining notes are on the crystal's structure and ground state.", "In our tests on five chlorides and bromides, the gap in r²SCAN with a U was up to 1.5 eV too narrow. We have tested no fluoride, whose gap may be several eV too narrow.", "r²SCAN+U can choose the wrong magnetic order, or give one to a crystal that really has none.", "A U can give moments to a compound with one d electron that really has none, as it does the metal SrVO₃, and VO₂, whose ions really pair.", "With a U, an order of the d orbitals can distort a crystal far more than it really does."], "caution": "Some of these results are doubtful; see the notes after them.", "values": {"refractive_index_at_long_wavelengths": 1.51, "electronic_permittivity": 2.28, "refractive_index_at_589_nm": 1.52, "refractive_index_at_589_nm_by_polarisation": {"along a": 1.52, "along b": 1.52, "along c": 1.51}, "birefringence_at_long_wavelengths": 0.005, "birefringence_at_589_nm": 0.005, "abbe_number": 78, "onset_of_direct_absorption_at_1_per_μm_eV": 7.45, "onset_above_band_gap_eV": 4.19, "onset_of_direct_absorption_at_10_per_μm_eV": 8.25, "direct_absorption_at_589_nm_per_μm": 0, "efficiency_of_an_ideal_solar_cell_0.5_μm_thick_by_direct_absorption_percent": 0.2}, "structure": {"cell": {"a": 6.371, "b": 6.472, "c": 9.158}, "sites": [["Cs", "4i", 0, 0, 0.2513], ["K", "2b", 0, 0.5, 0.5], ["Ti", "2d", 0.5, 0, 0.5], ["F", "4j", 0.5, 0, 0.2803], ["F", "8n", 0.2142, 0.2798, 0]], "relaxed_in": "r²SCAN+U (U = 1.4 eV on Ti)", "starting_structure": "a measured one from the Crystallography Open Database"}, "ground_state": {"method": "r²SCAN+U", "program": "dft", "energy_above_hull_meV_per_atom": 0, "magnetic_order": "ferromagnetic", "kind_of_order_is_decided_in_this_method": false}, "notes_on_the_results": {"notes": ["Every transition is moved up by 1.28 eV, which makes the least direct gap 3.26 eV, as in HSE06. That is also its band gap.", "The transition across r²SCAN+U's least direct gap, at the zone-boundary point k = (0, 0, 1), is forbidden or nearly so: its Kane energy 2|p|²/m is under 0.01 eV. No transition at that point up to 3.0 eV higher has a mean Kane energy of 1 eV.", "Direct absorption that is under 1 per μm, but can still matter in a thick piece, begins at the least direct gap of 3.26 eV.", "Some polarisation reaches 1 per μm at 3.38 eV, but from 3.39 to 7.21 eV none does, and only at 8.07 eV do they all. By axis, it is first reached at 7.40 eV along a, 8.05 eV along b and 3.38 eV along c. In between, the strongest absorption falls back to 0.00 per μm, at 3.57 eV.", "Up to 10 eV, the mean ε₂, smoothed, has peaks of 1.1 at 8.5 eV and 1.1 at 9.2 eV.", "A weaker band lies below the main absorption, and the onset at 1 per μm may be either's.", "The remaining notes are on the crystal's structure and ground state.", "The crystal's relaxation began in space group Fm-3m with 10 atoms in the primitive cell, and didn't keep that symmetry.", "The magnetic order is undecided, since the lowest states are too close to rank with confidence."]}, "run_times": {"this_property": ["HSE06 single point with band energies (10 atoms, 48 k-points, bands at 3 k-points, spin-polarised): 20 s on 16 vCPUs (AMD EPYC).", "r²SCAN+U single point with independent-particle optics, 2 runs (10 atoms, 192 k-points, spin-polarised): 43 s (1 k-point for the optics, 22 empty bands) and 8.3 min (43 empty bands) on 4 vCPUs (AMD EPYC).", "Together these used 42 vCPU-minutes."]}}